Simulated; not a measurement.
{"series": "A free film of HfO2, about 1.5 nm thick, at its crystal's own lattice, bare", "what_changes": "the phase and its face", "about": "These values are gathered from the members' own records, and the series may have further members that aren't given here. A pair of members is compared in the methods that have both. The methods disagree on it if two put it in opposite orders, each by more than any stated margin, and it's otherwise too close to tell if one is within that margin. Signs are counted likewise. A percentage is null where the mean size is within the margin. Agreement between methods doesn't show that they're right.", "quantities": [{"quantity": "the mean surface energy of its two faces, in J/m²", "methods_and_checks": ["Single points, in VASP unless another code is named, on r²SCAN+rVV10 structures that the learned potential PET-MAD searched, at 0 K with static nuclei. One-shot HSE06 is HSE06's energy and levels on r²SCAN+rVV10's orbitals, without self-consistency. r²SCAN+rVV10's bare surface energies, as means over Wulff shapes, against 17 measured on oxides, nearly all by calorimetry on powders: 28% off on average (our mark is 25%), and 7 are too large in size; the changes between them are 79% off (mark 50%), and 37 of 49 go the right way. This missed our marks. The measurements disagree too: monoclinic ZrO2 has 3.45 J/m² by its heat of solution (Radha et al., 2009), and 1.93 by that of adsorbing water (Drazin and Castro, 2015). r²SCAN+rVV10's shifts of the outer atoms, against 18 from diffraction on TiO2, Al2O3, MgO and ZnO: 64% off on average (our mark is 40%), and 12 are too large in size; 16 of 18 have the right sign. This missed our marks. A search with twice the effort, from another seed, found a lower form, by over 0.02 J/m², in 0 of 40 bare films that keep their phase. The largest gain was 0.00 J/m², or 0% of their mean surface energy. The records give the forms so found, but a film with no such start may have missed as much."], "members": [{"member": "antipolar orthorhombic (Pbca), (001) with 6 layers (1.5 nm)", "note": "A film that we count as having left this phase is 0.16 J/m² lower in r²SCAN+rVV10. Any faces with which it leaves its phase are passed over, so its faces needn't be those that it has at other thicknesses. It was cut through a plane of cations, which left at least one face grooved or stepped, with its outer plane only partly filled. Its layers here are equal groups of cations in order of their heights as cut, and one may span two planes.", "r²SCAN+rVV10": 2.21, "r²SCAN": 1.925, "PBEsol": 1.77, "LDA": 2.014, "one-shot HSE06": 1.754}, {"member": "antipolar orthorhombic (Pbca), (010) with 6 layers (1.6 nm)", "note": "A film that we count as having left this phase is 0.07 J/m² lower in r²SCAN+rVV10.", "r²SCAN+rVV10": 2.228, "r²SCAN": 1.952, "PBEsol": 1.812, "LDA": 2.034, "one-shot HSE06": 1.76}, {"member": "antipolar orthorhombic (Pbca), (011) with 8 layers (1.5 nm)", "note": "It was cut through a plane of cations, which left at least one face grooved or stepped, with its outer plane only partly filled. Its layers here are equal groups of cations in order of their heights as cut, and one may span two planes.", "r²SCAN+rVV10": 2.003, "r²SCAN": 1.715, "PBEsol": 1.601, "LDA": 1.862, "one-shot HSE06": 1.542}, {"member": "antipolar orthorhombic (Pbca), (100) with 6 layers (1.5 nm)", "note": "A film that we count as having left this phase is 0.37 J/m² lower in r²SCAN+rVV10. Any faces with which it leaves its phase are passed over, so its faces needn't be those that it has at other thicknesses.", "r²SCAN+rVV10": 2.371, "r²SCAN": 2.112, "PBEsol": 1.949, "LDA": 2.168, "one-shot HSE06": 1.958, "HSE06": 1.951}, {"member": "antipolar orthorhombic (Pbca), (201) with 8 layers (1.4 nm)", "r²SCAN+rVV10": 1.99, "r²SCAN": 1.734, "PBEsol": 1.61, "LDA": 1.853, "one-shot HSE06": 1.597}, {"member": "antipolar orthorhombic (Pbca), (210) with 8 layers (1.4 nm)", "r²SCAN+rVV10": 2.061, "r²SCAN": 1.804, "PBEsol": 1.663, "LDA": 1.859, "one-shot HSE06": 1.65}, {"member": "antipolar orthorhombic (Pbca), (211) with 5 layers (1.5 nm)", "r²SCAN+rVV10": 1.639, "r²SCAN": 1.377, "PBEsol": 1.298, "LDA": 1.548, "one-shot HSE06": 1.238}, {"member": "cubic (Fm-3m), (100) with 6 layers (1.5 nm)", "note": "It keeps its phase only while its symmetry is held.", "r²SCAN+rVV10": 2.968, "r²SCAN": 2.68, "PBEsol": 2.511, "LDA": 2.75, "one-shot HSE06": 2.511, "HSE06": 2.504}, {"member": "cubic (Fm-3m), (110) with 8 layers (1.4 nm)", "note": "It has left its phase, as it was cut."}, {"member": "cubic (Fm-3m), (111) with 5 layers (1.5 nm)", "note": "It keeps its phase only while its symmetry is held.", "r²SCAN+rVV10": 1.345, "r²SCAN": 1.089, "PBEsol": 1.042, "LDA": 1.3, "one-shot HSE06": 0.981}, {"member": "cubic P-43m (the rhombohedral R3m phase before any strain), (111) with 5 layers (1.5 nm)", "note": "It keeps its phase only while its symmetry is held. Its cut leaves two unlike faces.", "r²SCAN+rVV10": 1.484, "r²SCAN": 1.236, "PBEsol": 1.176, "LDA": 1.423, "one-shot HSE06": 1.124}, {"member": "monoclinic (P2₁/c), (-101) with 8 layers (1.6 nm)", "r²SCAN+rVV10": 1.85, "r²SCAN": 1.616, "PBEsol": 1.496, "LDA": 1.713, "one-shot HSE06": 1.473, "HSE06": 1.467}, {"member": "monoclinic (P2₁/c), (-111) with 5 layers (1.6 nm)", "r²SCAN+rVV10": 1.505, "r²SCAN": 1.263, "PBEsol": 1.178, "LDA": 1.396, "one-shot HSE06": 1.13}, {"member": "monoclinic (P2₁/c), (001) with 6 layers (1.6 nm)", "r²SCAN+rVV10": 2.033, "r²SCAN": 1.767, "PBEsol": 1.699, "LDA": 1.988, "one-shot HSE06": 1.617, "HSE06": 1.612}, {"member": "monoclinic (P2₁/c), (010) with 6 layers (1.5 nm)", "r²SCAN+rVV10": 1.796, "r²SCAN": 1.563, "PBEsol": 1.478, "LDA": 1.733, "one-shot HSE06": 1.433, "HSE06": 1.431}, {"member": "monoclinic (P2₁/c), (011) with 8 layers (1.5 nm)", "r²SCAN+rVV10": 1.984, "r²SCAN": 1.752, "PBEsol": 1.634, "LDA": 1.832, "one-shot HSE06": 1.614, "HSE06": 1.61}, {"member": "monoclinic (P2₁/c), (100) with 6 layers (1.5 nm)", "r²SCAN+rVV10": 2.202, "r²SCAN": 1.965, "PBEsol": 1.815, "LDA": 2.035, "one-shot HSE06": 1.826, "HSE06": 1.822}, {"member": "monoclinic (P2₁/c), (101) with 8 layers (1.3 nm)", "r²SCAN+rVV10": 2.123, "r²SCAN": 1.869, "PBEsol": 1.762, "LDA": 2.01, "one-shot HSE06": 1.707, "HSE06": 1.701, "PBEsol in Quantum ESPRESSO": 1.743}, {"member": "monoclinic (P2₁/c), (110) with 8 layers (1.4 nm)", "r²SCAN+rVV10": 1.9, "r²SCAN": 1.663, "PBEsol": 1.53, "LDA": 1.719, "one-shot HSE06": 1.516, "HSE06": 1.51}, {"member": "monoclinic (P2₁/c), (111) with 5 layers (1.4 nm)", "r²SCAN+rVV10": 1.73, "r²SCAN": 1.487, "PBEsol": 1.401, "LDA": 1.644, "one-shot HSE06": 1.351}, {"member": "non-polar orthorhombic (Pbcn), (001) with 6 layers (1.6 nm)", "r²SCAN+rVV10": 2.02, "r²SCAN": 1.796, "PBEsol": 1.667, "LDA": 1.869, "one-shot HSE06": 1.651, "HSE06": 1.646}, {"member": "non-polar orthorhombic (Pbcn), (010) with 6 layers (1.7 nm)", "r²SCAN+rVV10": 1.743, "r²SCAN": 1.532, "PBEsol": 1.42, "LDA": 1.624, "one-shot HSE06": 1.416, "HSE06": 1.412}, {"member": "non-polar orthorhombic (Pbcn), (011) with 8 layers (1.5 nm)", "r²SCAN+rVV10": 2.073, "r²SCAN": 1.857, "PBEsol": 1.699, "LDA": 1.882, "one-shot HSE06": 1.712, "HSE06": 1.708}, {"member": "non-polar orthorhombic (Pbcn), (100) with 6 layers (1.5 nm)", "note": "A film that we count as having left this phase is 0.37 J/m² lower in r²SCAN+rVV10. Any faces with which it leaves its phase are passed over, so its faces needn't be those that it has at other thicknesses.", "r²SCAN+rVV10": 2.347, "r²SCAN": 2.116, "PBEsol": 1.931, "LDA": 2.125, "one-shot HSE06": 1.948, "HSE06": 1.94}, {"member": "non-polar orthorhombic (Pbcn), (101) with 8 layers (1.4 nm)", "note": "A film that we count as having left this phase is 0.13 J/m² lower in r²SCAN+rVV10. Any faces with which it leaves its phase are passed over, so its faces needn't be those that it has at other thicknesses.", "r²SCAN+rVV10": 1.932, "r²SCAN": 1.728, "PBEsol": 1.569, "LDA": 1.771, "one-shot HSE06": 1.64, "HSE06": 1.636}, {"member": "non-polar orthorhombic (Pbcn), (110) with 4 layers (1.5 nm)", "r²SCAN+rVV10": 1.821, "r²SCAN": 1.613, "PBEsol": 1.469, "LDA": 1.622, "one-shot HSE06": 1.476, "HSE06": 1.471, "PBEsol in Quantum ESPRESSO": 1.458}, {"member": "non-polar orthorhombic (Pbcn), (111) with 5 layers (1.5 nm)", "note": "A film that we count as having left this phase is 0.27 J/m² lower in r²SCAN+rVV10. Any faces with which it leaves its phase are passed over, so its faces needn't be those that it has at other thicknesses.", "r²SCAN+rVV10": 1.707, "r²SCAN": 1.488, "PBEsol": 1.371, "LDA": 1.572, "one-shot HSE06": 1.355}, {"member": "polar orthorhombic (Pca2₁), (001) with 6 layers (1.5 nm)", "note": "It has left its phase, as it was cut, and its middle fits the monoclinic (P2₁/c) crystal."}, {"member": "polar orthorhombic (Pca2₁), (010) with 6 layers (1.5 nm)", "note": "A film that we count as having left this phase is 0.44 J/m² lower in r²SCAN+rVV10. Any faces with which it leaves its phase are passed over, so its faces needn't be those that it has at other thicknesses.", "r²SCAN+rVV10": 2.33, "r²SCAN": 2.08, "PBEsol": 1.915, "LDA": 2.131, "one-shot HSE06": 1.934, "HSE06": 1.928}, {"member": "polar orthorhombic (Pca2₁), (011) with 8 layers (1.4 nm)", "note": "A film that we count as having left this phase is 0.36 J/m² lower in r²SCAN+rVV10. Its faces have over 11 μC/cm² of uncancelled charge. Any faces with which it leaves its phase are passed over, so its faces needn't be those that it has at other thicknesses."}, {"member": "polar orthorhombic (Pca2₁), (100) with 6 layers (1.6 nm)", "note": "A film that we count as having left this phase is 0.06 J/m² lower in r²SCAN+rVV10.", "r²SCAN+rVV10": 1.987, "r²SCAN": 1.702, "PBEsol": 1.633, "LDA": 1.912, "one-shot HSE06": 1.531, "HSE06": 1.525}, {"member": "polar orthorhombic (Pca2₁), (101) with 8 layers (1.5 nm)", "note": "A film that we count as having left this phase is 0.27 J/m² lower in r²SCAN+rVV10. Its faces have over 11 μC/cm² of uncancelled charge. Any faces with which it leaves its phase are passed over, so its faces needn't be those that it has at other thicknesses."}, {"member": "polar orthorhombic (Pca2₁), (110) with 8 layers (1.4 nm)", "r²SCAN+rVV10": 2.073, "r²SCAN": 1.823, "PBEsol": 1.682, "LDA": 1.873, "one-shot HSE06": 1.672, "HSE06": 1.665}, {"member": "polar orthorhombic (Pca2₁), (111) with 5 layers (1.5 nm)", "note": "Its faces have over 11 μC/cm² of uncancelled charge."}, {"member": "polar orthorhombic (Pmn2₁), (010) with 6 layers (1.5 nm)", "note": "The levels' k-mesh misses the film's lowest empty level, so its electron affinity and gap aren't given.", "r²SCAN+rVV10": 1.313, "r²SCAN": 1.041, "PBEsol": 0.999, "LDA": 1.281, "one-shot HSE06": 0.876, "HSE06": 0.875}, {"member": "polar orthorhombic (Pmn2₁), (011) with 5 layers (1.5 nm)", "note": "It has left its phase, as it was cut, and its middle fits the monoclinic (P2₁/c) crystal."}, {"member": "polar orthorhombic (Pmn2₁), (100) with 8 layers (1.4 nm)", "note": "A film that we count as having left this phase is 0.07 J/m² lower in r²SCAN+rVV10.", "r²SCAN+rVV10": 2.199, "r²SCAN": 1.949, "PBEsol": 1.835, "LDA": 2.063, "one-shot HSE06": 1.815, "HSE06": 1.81}, {"member": "polar orthorhombic (Pmn2₁), (101) with 6 layers (1.5 nm)", "note": "It has left its phase, as it was cut."}, {"member": "polar orthorhombic (Pmn2₁), (110) with 5 layers (1.4 nm)", "r²SCAN+rVV10": 1.659, "r²SCAN": 1.413, "PBEsol": 1.336, "LDA": 1.579, "one-shot HSE06": 1.291}, {"member": "rhombohedral (R3), (111) with 5 layers (1.5 nm)", "note": "It has left its phase, as it was cut, and its middle fits the polar orthorhombic (Pca2₁) crystal."}, {"member": "tetragonal (P4₂/nmc), (001) with 6 layers (1.6 nm)", "note": "A film that we count as having left this phase is 0.19 J/m² lower in r²SCAN+rVV10. Any faces with which it leaves its phase are passed over, so its faces needn't be those that it has at other thicknesses.", "r²SCAN+rVV10": 1.775, "r²SCAN": 1.486, "PBEsol": 1.444, "LDA": 1.748, "one-shot HSE06": 1.333, "HSE06": 1.329}, {"member": "tetragonal (P4₂/nmc), (100) with 8 layers (1.4 nm)", "note": "It has left its phase, as it was cut."}, {"member": "tetragonal (P4₂/nmc), (101) with 5 layers (1.5 nm)", "note": "A film that we count as having left this phase is 0.09 J/m² lower in r²SCAN+rVV10.", "r²SCAN+rVV10": 1.557, "r²SCAN": 1.316, "PBEsol": 1.242, "LDA": 1.477, "one-shot HSE06": 1.203}, {"member": "tetragonal (P4₂/nmc), (110) with 6 layers (1.5 nm)", "note": "It keeps its phase only while its symmetry is held.", "r²SCAN+rVV10": 2.286, "r²SCAN": 2.0, "PBEsol": 1.924, "LDA": 2.254, "one-shot HSE06": 1.866, "HSE06": 1.862}, {"member": "tetragonal (P4₂/nmc), (112) with 8 layers (1.4 nm)", "note": "A film that we count as having left this phase is 0.30 J/m² lower in r²SCAN+rVV10. Any faces with which it leaves its phase are passed over, so its faces needn't be those that it has at other thicknesses.", "r²SCAN+rVV10": 2.087, "r²SCAN": 1.834, "PBEsol": 1.704, "LDA": 1.913, "one-shot HSE06": 1.693, "HSE06": 1.687}], "agreement": {"margin": 0.02, "all methods": {"on_each_member's_sign": {"agree": 36, "disagree": 0}, "on_each_pair's_order": {"agree": 554, "disagree": 32, "too_close_to_tell": 44}}, "r²SCAN against r²SCAN+rVV10": {"on_each_member's_sign": {"agree": 36, "disagree": 0}, "on_each_pair's_order": {"agree": 596, "disagree": 2, "too_close_to_tell": 32}, "mean_difference": -0.25, "mean_absolute_difference_as_percent_of_the_mean_size": 12.8, "mean_absolute_difference_in_changes_between_members_as_percent_of_their_mean_size": 7.5}, "PBEsol against r²SCAN+rVV10": {"on_each_member's_sign": {"agree": 36, "disagree": 0}, "on_each_pair's_order": {"agree": 595, "disagree": 2, "too_close_to_tell": 33}, "mean_difference": -0.363, "mean_absolute_difference_as_percent_of_the_mean_size": 18.6, "mean_absolute_difference_in_changes_between_members_as_percent_of_their_mean_size": 12.4}, "LDA against r²SCAN+rVV10": {"on_each_member's_sign": {"agree": 36, "disagree": 0}, "on_each_pair's_order": {"agree": 573, "disagree": 18, "too_close_to_tell": 39}, "mean_difference": -0.132, "mean_absolute_difference_as_percent_of_the_mean_size": 6.8, "mean_absolute_difference_in_changes_between_members_as_percent_of_their_mean_size": 19.2}, "one-shot HSE06 against r²SCAN+rVV10": {"on_each_member's_sign": {"agree": 36, "disagree": 0}, "on_each_pair's_order": {"agree": 587, "disagree": 9, "too_close_to_tell": 34}, "mean_difference": -0.393, "mean_absolute_difference_as_percent_of_the_mean_size": 20.1, "mean_absolute_difference_in_changes_between_members_as_percent_of_their_mean_size": 12.5}, "HSE06 against r²SCAN+rVV10": {"on_each_member's_sign": {"agree": 23, "disagree": 0}, "on_each_pair's_order": {"agree": 233, "disagree": 4, "too_close_to_tell": 16}, "mean_difference": -0.396, "mean_absolute_difference_as_percent_of_the_mean_size": 19.3, "mean_absolute_difference_in_changes_between_members_as_percent_of_their_mean_size": 13.8}, "PBEsol in Quantum ESPRESSO against r²SCAN+rVV10": {"on_each_member's_sign": {"agree": 2, "disagree": 0}, "on_each_pair's_order": {"agree": 1, "disagree": 0}, "mean_difference": -0.372, "mean_absolute_difference_as_percent_of_the_mean_size": 18.8, "mean_absolute_difference_in_changes_between_members_as_percent_of_their_mean_size": 5.6}}}, {"quantity": "the film's energy over the compound's usual crystal, in meV per cation", "methods_and_checks": ["Single points, in VASP unless another code is named, on r²SCAN+rVV10 structures that the learned potential PET-MAD searched, at 0 K with static nuclei. One-shot HSE06 is HSE06's energy and levels on r²SCAN+rVV10's orbitals, without self-consistency. r²SCAN+rVV10's bare surface energies, as means over Wulff shapes, against 17 measured on oxides, nearly all by calorimetry on powders: 28% off on average (our mark is 25%), and 7 are too large in size; the changes between them are 79% off (mark 50%), and 37 of 49 go the right way. This missed our marks. The measurements disagree too: monoclinic ZrO2 has 3.45 J/m² by its heat of solution (Radha et al., 2009), and 1.93 by that of adsorbing water (Drazin and Castro, 2015). r²SCAN+rVV10's shifts of the outer atoms, against 18 from diffraction on TiO2, Al2O3, MgO and ZnO: 64% off on average (our mark is 40%), and 12 are too large in size; 16 of 18 have the right sign. This missed our marks. A search with twice the effort, from another seed, found a lower form, by over 0.02 J/m², in 0 of 40 bare films that keep their phase. The largest gain was 0.00 J/m², or 0% of their mean surface energy. The records give the forms so found, but a film with no such start may have missed as much."], "members": [{"member": "antipolar orthorhombic (Pbca), (001) with 6 layers (1.5 nm)", "note": "A film that we count as having left this phase is 0.16 J/m² lower in r²SCAN+rVV10. Any faces with which it leaves its phase are passed over, so its faces needn't be those that it has at other thicknesses. It was cut through a plane of cations, which left at least one face grooved or stepped, with its outer plane only partly filled. Its layers here are equal groups of cations in order of their heights as cut, and one may span two planes.", "r²SCAN+rVV10": 622.0, "r²SCAN": 565.1, "PBEsol": 521.2, "LDA": 573.9, "one-shot HSE06": 531.5}, {"member": "antipolar orthorhombic (Pbca), (010) with 6 layers (1.6 nm)", "note": "A film that we count as having left this phase is 0.07 J/m² lower in r²SCAN+rVV10.", "r²SCAN+rVV10": 606.9, "r²SCAN": 554.8, "PBEsol": 516.4, "LDA": 561.1, "one-shot HSE06": 517.4}, {"member": "antipolar orthorhombic (Pbca), (011) with 8 layers (1.5 nm)", "note": "It was cut through a plane of cations, which left at least one face grooved or stepped, with its outer plane only partly filled. Its layers here are equal groups of cations in order of their heights as cut, and one may span two planes.", "r²SCAN+rVV10": 589.5, "r²SCAN": 528.3, "PBEsol": 494.3, "LDA": 554.6, "one-shot HSE06": 492.2}, {"member": "antipolar orthorhombic (Pbca), (100) with 6 layers (1.5 nm)", "note": "A film that we count as having left this phase is 0.37 J/m² lower in r²SCAN+rVV10. Any faces with which it leaves its phase are passed over, so its faces needn't be those that it has at other thicknesses.", "r²SCAN+rVV10": 672.4, "r²SCAN": 621.8, "PBEsol": 575.3, "LDA": 622.0, "one-shot HSE06": 592.4, "HSE06": 591.5}, {"member": "antipolar orthorhombic (Pbca), (201) with 8 layers (1.4 nm)", "r²SCAN+rVV10": 598.2, "r²SCAN": 544.4, "PBEsol": 507.0, "LDA": 563.6, "one-shot HSE06": 517.8}, {"member": "antipolar orthorhombic (Pbca), (210) with 8 layers (1.4 nm)", "r²SCAN+rVV10": 609.1, "r²SCAN": 556.3, "PBEsol": 514.4, "LDA": 556.6, "one-shot HSE06": 525.3}, {"member": "antipolar orthorhombic (Pbca), (211) with 5 layers (1.5 nm)", "r²SCAN+rVV10": 481.6, "r²SCAN": 428.4, "PBEsol": 404.7, "LDA": 461.1, "one-shot HSE06": 402.7}, {"member": "cubic (Fm-3m), (100) with 6 layers (1.5 nm)", "note": "It keeps its phase only while its symmetry is held.", "r²SCAN+rVV10": 987.3, "r²SCAN": 941.4, "PBEsol": 866.8, "LDA": 892.6, "one-shot HSE06": 901.7, "HSE06": 898.8}, {"member": "cubic (Fm-3m), (110) with 8 layers (1.4 nm)", "note": "It has left its phase, as it was cut.", "r²SCAN+rVV10": 665.0, "r²SCAN": 609.3, "PBEsol": 554.7, "LDA": 590.7, "one-shot HSE06": 572.0, "HSE06": 568.9}, {"member": "cubic (Fm-3m), (111) with 5 layers (1.5 nm)", "note": "It keeps its phase only while its symmetry is held.", "r²SCAN+rVV10": 572.4, "r²SCAN": 532.2, "PBEsol": 489.6, "LDA": 522.9, "one-shot HSE06": 507.4}, {"member": "cubic P-43m (the rhombohedral R3m phase before any strain), (111) with 5 layers (1.5 nm)", "note": "It keeps its phase only while its symmetry is held. Its cut leaves two unlike faces.", "r²SCAN+rVV10": 563.3, "r²SCAN": 518.9, "PBEsol": 481.8, "LDA": 522.0, "one-shot HSE06": 496.3}, {"member": "monoclinic (P2₁/c), (-101) with 8 layers (1.6 nm)", "r²SCAN+rVV10": 500.7, "r²SCAN": 437.3, "PBEsol": 404.7, "LDA": 463.7, "one-shot HSE06": 398.5, "HSE06": 397.1}, {"member": "monoclinic (P2₁/c), (-111) with 5 layers (1.6 nm)", "r²SCAN+rVV10": 409.1, "r²SCAN": 343.3, "PBEsol": 320.4, "LDA": 379.7, "one-shot HSE06": 307.3}, {"member": "monoclinic (P2₁/c), (001) with 6 layers (1.6 nm)", "r²SCAN+rVV10": 557.6, "r²SCAN": 484.7, "PBEsol": 466.0, "LDA": 545.2, "one-shot HSE06": 443.3, "HSE06": 442.1}, {"member": "monoclinic (P2₁/c), (010) with 6 layers (1.5 nm)", "r²SCAN+rVV10": 492.2, "r²SCAN": 428.5, "PBEsol": 405.1, "LDA": 475.0, "one-shot HSE06": 392.7, "HSE06": 392.3}, {"member": "monoclinic (P2₁/c), (011) with 8 layers (1.5 nm)", "r²SCAN+rVV10": 576.9, "r²SCAN": 509.5, "PBEsol": 475.2, "LDA": 532.8, "one-shot HSE06": 469.5, "HSE06": 468.1}, {"member": "monoclinic (P2₁/c), (100) with 6 layers (1.5 nm)", "r²SCAN+rVV10": 623.1, "r²SCAN": 556.0, "PBEsol": 513.6, "LDA": 575.8, "one-shot HSE06": 516.7, "HSE06": 515.5}, {"member": "monoclinic (P2₁/c), (101) with 8 layers (1.3 nm)", "r²SCAN+rVV10": 676.3, "r²SCAN": 595.3, "PBEsol": 561.3, "LDA": 640.4, "one-shot HSE06": 543.7, "HSE06": 541.7}, {"member": "monoclinic (P2₁/c), (110) with 8 layers (1.4 nm)", "r²SCAN+rVV10": 561.5, "r²SCAN": 491.3, "PBEsol": 452.1, "LDA": 507.9, "one-shot HSE06": 447.9, "HSE06": 446.1}, {"member": "monoclinic (P2₁/c), (111) with 5 layers (1.4 nm)", "r²SCAN+rVV10": 524.6, "r²SCAN": 451.0, "PBEsol": 425.0, "LDA": 498.6, "one-shot HSE06": 409.7}, {"member": "non-polar orthorhombic (Pbcn), (001) with 6 layers (1.6 nm)", "r²SCAN+rVV10": 708.1, "r²SCAN": 615.2, "PBEsol": 618.0, "LDA": 728.5, "one-shot HSE06": 545.7, "HSE06": 544.4}, {"member": "non-polar orthorhombic (Pbcn), (010) with 6 layers (1.7 nm)", "r²SCAN+rVV10": 582.7, "r²SCAN": 499.0, "PBEsol": 509.7, "LDA": 615.6, "one-shot HSE06": 440.9, "HSE06": 440.1}, {"member": "non-polar orthorhombic (Pbcn), (011) with 8 layers (1.5 nm)", "r²SCAN+rVV10": 732.5, "r²SCAN": 641.1, "PBEsol": 634.9, "LDA": 740.5, "one-shot HSE06": 571.1, "HSE06": 569.8}, {"member": "non-polar orthorhombic (Pbcn), (100) with 6 layers (1.5 nm)", "note": "A film that we count as having left this phase is 0.37 J/m² lower in r²SCAN+rVV10. Any faces with which it leaves its phase are passed over, so its faces needn't be those that it has at other thicknesses.", "r²SCAN+rVV10": 845.7, "r²SCAN": 746.6, "PBEsol": 729.8, "LDA": 841.7, "one-shot HSE06": 667.6, "HSE06": 665.2}, {"member": "non-polar orthorhombic (Pbcn), (101) with 8 layers (1.4 nm)", "note": "A film that we count as having left this phase is 0.13 J/m² lower in r²SCAN+rVV10. Any faces with which it leaves its phase are passed over, so its faces needn't be those that it has at other thicknesses.", "r²SCAN+rVV10": 735.5, "r²SCAN": 642.7, "PBEsol": 632.7, "LDA": 748.7, "one-shot HSE06": 587.4, "HSE06": 586.4}, {"member": "non-polar orthorhombic (Pbcn), (110) with 4 layers (1.5 nm)", "r²SCAN+rVV10": 676.7, "r²SCAN": 585.5, "PBEsol": 582.0, "LDA": 680.3, "one-shot HSE06": 516.2, "HSE06": 514.9}, {"member": "non-polar orthorhombic (Pbcn), (111) with 5 layers (1.5 nm)", "note": "A film that we count as having left this phase is 0.27 J/m² lower in r²SCAN+rVV10. Any faces with which it leaves its phase are passed over, so its faces needn't be those that it has at other thicknesses.", "r²SCAN+rVV10": 632.9, "r²SCAN": 539.5, "PBEsol": 544.9, "LDA": 656.9, "one-shot HSE06": 472.4}, {"member": "polar orthorhombic (Pca2₁), (001) with 6 layers (1.5 nm)", "note": "It has left its phase, as it was cut, and its middle fits the monoclinic (P2₁/c) crystal.", "r²SCAN+rVV10": 560.1, "r²SCAN": 489.5, "PBEsol": 468.2, "LDA": 542.2, "one-shot HSE06": 448.7, "HSE06": 447.5}, {"member": "polar orthorhombic (Pca2₁), (010) with 6 layers (1.5 nm)", "note": "A film that we count as having left this phase is 0.44 J/m² lower in r²SCAN+rVV10. Any faces with which it leaves its phase are passed over, so its faces needn't be those that it has at other thicknesses.", "r²SCAN+rVV10": 682.7, "r²SCAN": 631.3, "PBEsol": 584.5, "LDA": 632.1, "one-shot HSE06": 601.4, "HSE06": 600.4}, {"member": "polar orthorhombic (Pca2₁), (011) with 8 layers (1.4 nm)", "note": "A film that we count as having left this phase is 0.36 J/m² lower in r²SCAN+rVV10. Its faces have over 11 μC/cm² of uncancelled charge. Any faces with which it leaves its phase are passed over, so its faces needn't be those that it has at other thicknesses.", "r²SCAN+rVV10": 669.5, "r²SCAN": 608.7, "PBEsol": 568.0, "LDA": 622.2, "one-shot HSE06": 573.3, "HSE06": 571.7}, {"member": "polar orthorhombic (Pca2₁), (100) with 6 layers (1.6 nm)", "note": "A film that we count as having left this phase is 0.06 J/m² lower in r²SCAN+rVV10.", "r²SCAN+rVV10": 566.9, "r²SCAN": 508.9, "PBEsol": 489.2, "LDA": 551.1, "one-shot HSE06": 474.3, "HSE06": 473.2}, {"member": "polar orthorhombic (Pca2₁), (101) with 8 layers (1.5 nm)", "note": "A film that we count as having left this phase is 0.27 J/m² lower in r²SCAN+rVV10. Its faces have over 11 μC/cm² of uncancelled charge. Any faces with which it leaves its phase are passed over, so its faces needn't be those that it has at other thicknesses.", "r²SCAN+rVV10": 717.7, "r²SCAN": 657.5, "PBEsol": 619.3, "LDA": 675.0, "one-shot HSE06": 620.2, "HSE06": 618.5}, {"member": "polar orthorhombic (Pca2₁), (110) with 8 layers (1.4 nm)", "r²SCAN+rVV10": 635.0, "r²SCAN": 580.5, "PBEsol": 538.8, "LDA": 581.8, "one-shot HSE06": 547.8, "HSE06": 546.4}, {"member": "polar orthorhombic (Pca2₁), (111) with 5 layers (1.5 nm)", "note": "Its faces have over 11 μC/cm² of uncancelled charge.", "r²SCAN+rVV10": 539.1, "r²SCAN": 482.7, "PBEsol": 458.7, "LDA": 516.4, "one-shot HSE06": 452.2}, {"member": "polar orthorhombic (Pmn2₁), (010) with 6 layers (1.5 nm)", "note": "The levels' k-mesh misses the film's lowest empty level, so its electron affinity and gap aren't given.", "r²SCAN+rVV10": 462.3, "r²SCAN": 404.3, "PBEsol": 383.3, "LDA": 444.7, "one-shot HSE06": 371.2, "HSE06": 370.4}, {"member": "polar orthorhombic (Pmn2₁), (011) with 5 layers (1.5 nm)", "note": "It has left its phase, as it was cut, and its middle fits the monoclinic (P2₁/c) crystal.", "r²SCAN+rVV10": 438.6, "r²SCAN": 372.7, "PBEsol": 350.7, "LDA": 409.1, "one-shot HSE06": 334.6}, {"member": "polar orthorhombic (Pmn2₁), (100) with 8 layers (1.4 nm)", "note": "A film that we count as having left this phase is 0.07 J/m² lower in r²SCAN+rVV10.", "r²SCAN+rVV10": 776.7, "r²SCAN": 716.1, "PBEsol": 671.4, "LDA": 726.4, "one-shot HSE06": 686.6, "HSE06": 684.3}, {"member": "polar orthorhombic (Pmn2₁), (101) with 6 layers (1.5 nm)", "note": "It has left its phase, as it was cut.", "r²SCAN+rVV10": 551.4, "r²SCAN": 479.6, "PBEsol": 462.1, "LDA": 538.1, "one-shot HSE06": 437.0, "HSE06": 435.6}, {"member": "polar orthorhombic (Pmn2₁), (110) with 5 layers (1.4 nm)", "r²SCAN+rVV10": 593.0, "r²SCAN": 536.4, "PBEsol": 504.2, "LDA": 560.7, "one-shot HSE06": 512.1}, {"member": "rhombohedral (R3), (111) with 5 layers (1.5 nm)", "note": "It has left its phase, as it was cut, and its middle fits the polar orthorhombic (Pca2₁) crystal.", "r²SCAN+rVV10": 534.8, "r²SCAN": 482.3, "PBEsol": 455.2, "LDA": 501.5, "one-shot HSE06": 451.2}, {"member": "tetragonal (P4₂/nmc), (001) with 6 layers (1.6 nm)", "note": "A film that we count as having left this phase is 0.19 J/m² lower in r²SCAN+rVV10. Any faces with which it leaves its phase are passed over, so its faces needn't be those that it has at other thicknesses.", "r²SCAN+rVV10": 597.1, "r²SCAN": 540.4, "PBEsol": 516.6, "LDA": 576.9, "one-shot HSE06": 507.9, "HSE06": 506.2}, {"member": "tetragonal (P4₂/nmc), (100) with 8 layers (1.4 nm)", "note": "It has left its phase, as it was cut.", "r²SCAN+rVV10": 598.8, "r²SCAN": 533.5, "PBEsol": 487.6, "LDA": 542.7, "one-shot HSE06": 492.9, "HSE06": 490.1}, {"member": "tetragonal (P4₂/nmc), (101) with 5 layers (1.5 nm)", "note": "A film that we count as having left this phase is 0.09 J/m² lower in r²SCAN+rVV10.", "r²SCAN+rVV10": 562.2, "r²SCAN": 514.6, "PBEsol": 481.3, "LDA": 526.8, "one-shot HSE06": 491.0}, {"member": "tetragonal (P4₂/nmc), (110) with 6 layers (1.5 nm)", "note": "It keeps its phase only while its symmetry is held.", "r²SCAN+rVV10": 746.0, "r²SCAN": 688.5, "PBEsol": 655.2, "LDA": 724.1, "one-shot HSE06": 660.2, "HSE06": 658.4}, {"member": "tetragonal (P4₂/nmc), (112) with 8 layers (1.4 nm)", "note": "A film that we count as having left this phase is 0.30 J/m² lower in r²SCAN+rVV10. Any faces with which it leaves its phase are passed over, so its faces needn't be those that it has at other thicknesses.", "r²SCAN+rVV10": 720.0, "r²SCAN": 667.9, "PBEsol": 618.1, "LDA": 657.2, "one-shot HSE06": 635.8, "HSE06": 633.4}], "agreement": {"margin": 3.0, "all methods": {"on_each_member's_sign": {"agree": 45, "disagree": 0}, "on_each_pair's_order": {"agree": 828, "disagree": 122, "too_close_to_tell": 40}}, "r²SCAN against r²SCAN+rVV10": {"on_each_member's_sign": {"agree": 45, "disagree": 0}, "on_each_pair's_order": {"agree": 933, "disagree": 29, "too_close_to_tell": 28}, "mean_difference": -64.3, "mean_absolute_difference_as_percent_of_the_mean_size": 10.4, "mean_absolute_difference_in_changes_between_members_as_percent_of_their_mean_size": 13.8}, "PBEsol against r²SCAN+rVV10": {"on_each_member's_sign": {"agree": 45, "disagree": 0}, "on_each_pair's_order": {"agree": 943, "disagree": 15, "too_close_to_tell": 32}, "mean_difference": -94.3, "mean_absolute_difference_as_percent_of_the_mean_size": 15.3, "mean_absolute_difference_in_changes_between_members_as_percent_of_their_mean_size": 11.2}, "LDA against r²SCAN+rVV10": {"on_each_member's_sign": {"agree": 45, "disagree": 0}, "on_each_pair's_order": {"agree": 908, "disagree": 52, "too_close_to_tell": 30}, "mean_difference": -30.5, "mean_absolute_difference_as_percent_of_the_mean_size": 5.7, "mean_absolute_difference_in_changes_between_members_as_percent_of_their_mean_size": 24.4}, "one-shot HSE06 against r²SCAN+rVV10": {"on_each_member's_sign": {"agree": 45, "disagree": 0}, "on_each_pair's_order": {"agree": 888, "disagree": 66, "too_close_to_tell": 36}, "mean_difference": -104.0, "mean_absolute_difference_as_percent_of_the_mean_size": 16.8, "mean_absolute_difference_in_changes_between_members_as_percent_of_their_mean_size": 25.3}, "HSE06 against r²SCAN+rVV10": {"on_each_member's_sign": {"agree": 29, "disagree": 0}, "on_each_pair's_order": {"agree": 366, "disagree": 26, "too_close_to_tell": 14}, "mean_difference": -112.0, "mean_absolute_difference_as_percent_of_the_mean_size": 17.3, "mean_absolute_difference_in_changes_between_members_as_percent_of_their_mean_size": 24.6}}}, {"quantity": "the film's gap, in eV", "methods_and_checks": ["Single points, in VASP unless another code is named, on r²SCAN+rVV10 structures that the learned potential PET-MAD searched, at 0 K with static nuclei. One-shot HSE06 is HSE06's energy and levels on r²SCAN+rVV10's orbitals, without self-consistency. The crystals' ionisation energies in HSE06, one-shot or self-consistent, against 9 from photoemission on oxides and GaN: 7% off on average (our mark is 10%), and 3 are too large in size; the changes between them are 71% off (mark 50%), and 24 of 27 go the right way. This missed our marks. A search with twice the effort, from another seed, found a lower form, by over 0.02 J/m², in 0 of 40 bare films that keep their phase. The largest gain was 0.00 J/m², or 0% of their mean surface energy. The records give the forms so found, but a film with no such start may have missed as much. One-shot gaps are wider than self-consistent ones by 10% in TiO2, 32% in CeO2, and within 5% of them in our other compounds that had both."], "members": [{"member": "antipolar orthorhombic (Pbca), (001) with 6 layers (1.5 nm)", "note": "A film that we count as having left this phase is 0.16 J/m² lower in r²SCAN+rVV10. Any faces with which it leaves its phase are passed over, so its faces needn't be those that it has at other thicknesses. It was cut through a plane of cations, which left at least one face grooved or stepped, with its outer plane only partly filled. Its layers here are equal groups of cations in order of their heights as cut, and one may span two planes.", "r²SCAN+rVV10": 4.03, "one-shot HSE06": 5.22}, {"member": "antipolar orthorhombic (Pbca), (010) with 6 layers (1.6 nm)", "note": "A film that we count as having left this phase is 0.07 J/m² lower in r²SCAN+rVV10.", "r²SCAN+rVV10": 3.99, "one-shot HSE06": 5.26}, {"member": "antipolar orthorhombic (Pbca), (011) with 8 layers (1.5 nm)", "note": "It was cut through a plane of cations, which left at least one face grooved or stepped, with its outer plane only partly filled. Its layers here are equal groups of cations in order of their heights as cut, and one may span two planes.", "r²SCAN+rVV10": 4.18, "one-shot HSE06": 5.41}, {"member": "antipolar orthorhombic (Pbca), (100) with 6 layers (1.5 nm)", "note": "A film that we count as having left this phase is 0.37 J/m² lower in r²SCAN+rVV10. Any faces with which it leaves its phase are passed over, so its faces needn't be those that it has at other thicknesses.", "r²SCAN+rVV10": 4.32, "one-shot HSE06": 5.5, "HSE06": 5.39}, {"member": "antipolar orthorhombic (Pbca), (201) with 8 layers (1.4 nm)", "r²SCAN+rVV10": 4.23, "one-shot HSE06": 5.27}, {"member": "antipolar orthorhombic (Pbca), (210) with 8 layers (1.4 nm)", "r²SCAN+rVV10": 4.27, "one-shot HSE06": 5.25}, {"member": "antipolar orthorhombic (Pbca), (211) with 5 layers (1.5 nm)", "r²SCAN+rVV10": 4.32, "one-shot HSE06": 5.55}, {"member": "cubic (Fm-3m), (100) with 6 layers (1.5 nm)", "note": "It keeps its phase only while its symmetry is held.", "r²SCAN+rVV10": 2.52, "one-shot HSE06": 3.69, "HSE06": 3.57}, {"member": "cubic (Fm-3m), (110) with 8 layers (1.4 nm)", "note": "It has left its phase, as it was cut.", "r²SCAN+rVV10": 3.97, "one-shot HSE06": 5.13, "HSE06": 4.99}, {"member": "cubic (Fm-3m), (111) with 5 layers (1.5 nm)", "note": "It keeps its phase only while its symmetry is held.", "r²SCAN+rVV10": 4.49, "one-shot HSE06": 5.67}, {"member": "cubic P-43m (the rhombohedral R3m phase before any strain), (111) with 5 layers (1.5 nm)", "note": "It keeps its phase only while its symmetry is held. Its cut leaves two unlike faces.", "r²SCAN+rVV10": 4.43, "one-shot HSE06": 5.68}, {"member": "monoclinic (P2₁/c), (-101) with 8 layers (1.6 nm)", "r²SCAN+rVV10": 4.52, "one-shot HSE06": 5.73, "HSE06": 5.61}, {"member": "monoclinic (P2₁/c), (-111) with 5 layers (1.6 nm)", "r²SCAN+rVV10": 4.22, "one-shot HSE06": 5.44}, {"member": "monoclinic (P2₁/c), (001) with 6 layers (1.6 nm)", "r²SCAN+rVV10": 4.18, "one-shot HSE06": 5.39, "HSE06": 5.26}, {"member": "monoclinic (P2₁/c), (010) with 6 layers (1.5 nm)", "r²SCAN+rVV10": 4.39, "one-shot HSE06": 5.64, "HSE06": 5.54}, {"member": "monoclinic (P2₁/c), (011) with 8 layers (1.5 nm)", "r²SCAN+rVV10": 4.5, "one-shot HSE06": 5.5, "HSE06": 5.37}, {"member": "monoclinic (P2₁/c), (100) with 6 layers (1.5 nm)", "r²SCAN+rVV10": 4.19, "one-shot HSE06": 5.38, "HSE06": 5.25}, {"member": "monoclinic (P2₁/c), (101) with 8 layers (1.3 nm)", "r²SCAN+rVV10": 4.65, "one-shot HSE06": 5.62, "HSE06": 5.5}, {"member": "monoclinic (P2₁/c), (110) with 8 layers (1.4 nm)", "r²SCAN+rVV10": 4.31, "one-shot HSE06": 5.32, "HSE06": 5.19}, {"member": "monoclinic (P2₁/c), (111) with 5 layers (1.4 nm)", "r²SCAN+rVV10": 4.54, "one-shot HSE06": 5.76}, {"member": "non-polar orthorhombic (Pbcn), (001) with 6 layers (1.6 nm)", "r²SCAN+rVV10": 4.12, "one-shot HSE06": 5.23, "HSE06": 5.13}, {"member": "non-polar orthorhombic (Pbcn), (010) with 6 layers (1.7 nm)", "r²SCAN+rVV10": 4.66, "one-shot HSE06": 5.91, "HSE06": 5.79}, {"member": "non-polar orthorhombic (Pbcn), (011) with 8 layers (1.5 nm)", "r²SCAN+rVV10": 4.77, "one-shot HSE06": 5.94, "HSE06": 5.8}, {"member": "non-polar orthorhombic (Pbcn), (100) with 6 layers (1.5 nm)", "note": "A film that we count as having left this phase is 0.37 J/m² lower in r²SCAN+rVV10. Any faces with which it leaves its phase are passed over, so its faces needn't be those that it has at other thicknesses.", "r²SCAN+rVV10": 4.53, "one-shot HSE06": 5.62, "HSE06": 5.54}, {"member": "non-polar orthorhombic (Pbcn), (101) with 8 layers (1.4 nm)", "note": "A film that we count as having left this phase is 0.13 J/m² lower in r²SCAN+rVV10. Any faces with which it leaves its phase are passed over, so its faces needn't be those that it has at other thicknesses.", "r²SCAN+rVV10": 4.46, "one-shot HSE06": 5.57, "HSE06": 5.41}, {"member": "non-polar orthorhombic (Pbcn), (110) with 4 layers (1.5 nm)", "r²SCAN+rVV10": 4.87, "one-shot HSE06": 6.02, "HSE06": 5.86}, {"member": "non-polar orthorhombic (Pbcn), (111) with 5 layers (1.5 nm)", "note": "A film that we count as having left this phase is 0.27 J/m² lower in r²SCAN+rVV10. Any faces with which it leaves its phase are passed over, so its faces needn't be those that it has at other thicknesses.", "r²SCAN+rVV10": 4.56, "one-shot HSE06": 5.73}, {"member": "polar orthorhombic (Pca2₁), (001) with 6 layers (1.5 nm)", "note": "It has left its phase, as it was cut, and its middle fits the monoclinic (P2₁/c) crystal.", "r²SCAN+rVV10": 4.22, "one-shot HSE06": 5.43, "HSE06": 5.3}, {"member": "polar orthorhombic (Pca2₁), (010) with 6 layers (1.5 nm)", "note": "A film that we count as having left this phase is 0.44 J/m² lower in r²SCAN+rVV10. Any faces with which it leaves its phase are passed over, so its faces needn't be those that it has at other thicknesses.", "r²SCAN+rVV10": 4.32, "one-shot HSE06": 5.51, "HSE06": 5.4}, {"member": "polar orthorhombic (Pca2₁), (011) with 8 layers (1.4 nm)", "note": "A film that we count as having left this phase is 0.36 J/m² lower in r²SCAN+rVV10. Its faces have over 11 μC/cm² of uncancelled charge. Any faces with which it leaves its phase are passed over, so its faces needn't be those that it has at other thicknesses.", "r²SCAN+rVV10": 2.67, "one-shot HSE06": 3.68, "HSE06": 3.44}, {"member": "polar orthorhombic (Pca2₁), (100) with 6 layers (1.6 nm)", "note": "A film that we count as having left this phase is 0.06 J/m² lower in r²SCAN+rVV10.", "r²SCAN+rVV10": 4.29, "one-shot HSE06": 5.54, "HSE06": 5.42}, {"member": "polar orthorhombic (Pca2₁), (101) with 8 layers (1.5 nm)", "note": "A film that we count as having left this phase is 0.27 J/m² lower in r²SCAN+rVV10. Its faces have over 11 μC/cm² of uncancelled charge. Any faces with which it leaves its phase are passed over, so its faces needn't be those that it has at other thicknesses.", "r²SCAN+rVV10": 2.23, "one-shot HSE06": 3.29, "HSE06": 3.04}, {"member": "polar orthorhombic (Pca2₁), (110) with 8 layers (1.4 nm)", "r²SCAN+rVV10": 4.24, "one-shot HSE06": 5.22, "HSE06": 5.1}, {"member": "polar orthorhombic (Pca2₁), (111) with 5 layers (1.5 nm)", "note": "Its faces have over 11 μC/cm² of uncancelled charge.", "r²SCAN+rVV10": 2.82, "one-shot HSE06": 3.99}, {"member": "polar orthorhombic (Pmn2₁), (010) with 6 layers (1.5 nm)", "note": "The levels' k-mesh misses the film's lowest empty level, so its electron affinity and gap aren't given."}, {"member": "polar orthorhombic (Pmn2₁), (011) with 5 layers (1.5 nm)", "note": "It has left its phase, as it was cut, and its middle fits the monoclinic (P2₁/c) crystal.", "r²SCAN+rVV10": 4.25, "one-shot HSE06": 5.47}, {"member": "polar orthorhombic (Pmn2₁), (100) with 8 layers (1.4 nm)", "note": "A film that we count as having left this phase is 0.07 J/m² lower in r²SCAN+rVV10.", "r²SCAN+rVV10": 3.69, "one-shot HSE06": 4.75, "HSE06": 4.61}, {"member": "polar orthorhombic (Pmn2₁), (101) with 6 layers (1.5 nm)", "note": "It has left its phase, as it was cut.", "r²SCAN+rVV10": 4.16, "one-shot HSE06": 5.38, "HSE06": 5.25}, {"member": "polar orthorhombic (Pmn2₁), (110) with 5 layers (1.4 nm)", "r²SCAN+rVV10": 4.04, "one-shot HSE06": 5.27}, {"member": "rhombohedral (R3), (111) with 5 layers (1.5 nm)", "note": "It has left its phase, as it was cut, and its middle fits the polar orthorhombic (Pca2₁) crystal.", "r²SCAN+rVV10": 2.89, "one-shot HSE06": 4.06}, {"member": "tetragonal (P4₂/nmc), (001) with 6 layers (1.6 nm)", "note": "A film that we count as having left this phase is 0.19 J/m² lower in r²SCAN+rVV10. Any faces with which it leaves its phase are passed over, so its faces needn't be those that it has at other thicknesses.", "r²SCAN+rVV10": 4.23, "one-shot HSE06": 5.5, "HSE06": 5.38}, {"member": "tetragonal (P4₂/nmc), (100) with 8 layers (1.4 nm)", "note": "It has left its phase, as it was cut.", "r²SCAN+rVV10": 4.26, "one-shot HSE06": 5.45, "HSE06": 5.31}, {"member": "tetragonal (P4₂/nmc), (101) with 5 layers (1.5 nm)", "note": "A film that we count as having left this phase is 0.09 J/m² lower in r²SCAN+rVV10.", "r²SCAN+rVV10": 4.77, "one-shot HSE06": 6.0}, {"member": "tetragonal (P4₂/nmc), (110) with 6 layers (1.5 nm)", "note": "It keeps its phase only while its symmetry is held.", "r²SCAN+rVV10": 3.91, "one-shot HSE06": 5.18, "HSE06": 5.05}, {"member": "tetragonal (P4₂/nmc), (112) with 8 layers (1.4 nm)", "note": "A film that we count as having left this phase is 0.30 J/m² lower in r²SCAN+rVV10. Any faces with which it leaves its phase are passed over, so its faces needn't be those that it has at other thicknesses.", "r²SCAN+rVV10": 4.03, "one-shot HSE06": 5.09, "HSE06": 4.94}], "agreement": {"margin": 0.05, "all methods": {"on_each_member's_sign": {"agree": 44, "disagree": 0}, "on_each_pair's_order": {"agree": 771, "disagree": 27, "too_close_to_tell": 148}}, "one-shot HSE06 against r²SCAN+rVV10": {"on_each_member's_sign": {"agree": 44, "disagree": 0}, "on_each_pair's_order": {"agree": 775, "disagree": 25, "too_close_to_tell": 146}, "mean_difference": 1.16, "mean_absolute_difference_as_percent_of_the_mean_size": 28.1, "mean_absolute_difference_in_changes_between_members_as_percent_of_their_mean_size": 17.1}, "HSE06 against r²SCAN+rVV10": {"on_each_member's_sign": {"agree": 28, "disagree": 0}, "on_each_pair's_order": {"agree": 316, "disagree": 13, "too_close_to_tell": 49}, "mean_difference": 1.01, "mean_absolute_difference_as_percent_of_the_mean_size": 24.5, "mean_absolute_difference_in_changes_between_members_as_percent_of_their_mean_size": 20.5}}}, {"quantity": "the crystal's ionisation energy through the film's faces, as their mean, in eV", "methods_and_checks": ["Single points, in VASP unless another code is named, on r²SCAN+rVV10 structures that the learned potential PET-MAD searched, at 0 K with static nuclei. One-shot HSE06 is HSE06's energy and levels on r²SCAN+rVV10's orbitals, without self-consistency. The crystals' ionisation energies in HSE06, one-shot or self-consistent, against 9 from photoemission on oxides and GaN: 7% off on average (our mark is 10%), and 3 are too large in size; the changes between them are 71% off (mark 50%), and 24 of 27 go the right way. This missed our marks. A search with twice the effort, from another seed, found a lower form, by over 0.02 J/m², in 0 of 40 bare films that keep their phase. The largest gain was 0.00 J/m², or 0% of their mean surface energy. The records give the forms so found, but a film with no such start may have missed as much. One-shot gaps are wider than self-consistent ones by 10% in TiO2, 32% in CeO2, and within 5% of them in our other compounds that had both."], "members": [{"member": "antipolar orthorhombic (Pbca), (001) with 6 layers (1.5 nm)", "note": "A film that we count as having left this phase is 0.16 J/m² lower in r²SCAN+rVV10. Any faces with which it leaves its phase are passed over, so its faces needn't be those that it has at other thicknesses. It was cut through a plane of cations, which left at least one face grooved or stepped, with its outer plane only partly filled. Its layers here are equal groups of cations in order of their heights as cut, and one may span two planes.", "r²SCAN+rVV10": 7.88, "one-shot HSE06": 8.64}, {"member": "antipolar orthorhombic (Pbca), (010) with 6 layers (1.6 nm)", "note": "A film that we count as having left this phase is 0.07 J/m² lower in r²SCAN+rVV10.", "r²SCAN+rVV10": 9.29, "one-shot HSE06": 10.05}, {"member": "antipolar orthorhombic (Pbca), (011) with 8 layers (1.5 nm)", "note": "It was cut through a plane of cations, which left at least one face grooved or stepped, with its outer plane only partly filled. Its layers here are equal groups of cations in order of their heights as cut, and one may span two planes.", "r²SCAN+rVV10": 7.27, "one-shot HSE06": 8.02}, {"member": "antipolar orthorhombic (Pbca), (100) with 6 layers (1.5 nm)", "note": "A film that we count as having left this phase is 0.37 J/m² lower in r²SCAN+rVV10. Any faces with which it leaves its phase are passed over, so its faces needn't be those that it has at other thicknesses.", "r²SCAN+rVV10": 7.98, "one-shot HSE06": 8.74, "HSE06": 8.73}, {"member": "antipolar orthorhombic (Pbca), (201) with 8 layers (1.4 nm)", "r²SCAN+rVV10": 6.53, "one-shot HSE06": 7.28}, {"member": "antipolar orthorhombic (Pbca), (210) with 8 layers (1.4 nm)", "r²SCAN+rVV10": 6.39, "one-shot HSE06": 7.15}, {"member": "antipolar orthorhombic (Pbca), (211) with 5 layers (1.5 nm)", "r²SCAN+rVV10": 7.6, "one-shot HSE06": 8.36}, {"member": "cubic (Fm-3m), (100) with 6 layers (1.5 nm)", "note": "It keeps its phase only while its symmetry is held.", "r²SCAN+rVV10": 8.12, "one-shot HSE06": 8.82, "HSE06": 8.86}, {"member": "cubic (Fm-3m), (110) with 8 layers (1.4 nm)", "note": "It has left its phase, as it was cut."}, {"member": "cubic (Fm-3m), (111) with 5 layers (1.5 nm)", "note": "It keeps its phase only while its symmetry is held.", "r²SCAN+rVV10": 7.2, "one-shot HSE06": 7.9}, {"member": "cubic P-43m (the rhombohedral R3m phase before any strain), (111) with 5 layers (1.5 nm)", "note": "It keeps its phase only while its symmetry is held. Its cut leaves two unlike faces.", "r²SCAN+rVV10": 7.71, "one-shot HSE06": 8.41}, {"member": "monoclinic (P2₁/c), (-101) with 8 layers (1.6 nm)", "r²SCAN+rVV10": 7.04, "one-shot HSE06": 7.78, "HSE06": 7.74}, {"member": "monoclinic (P2₁/c), (-111) with 5 layers (1.6 nm)", "r²SCAN+rVV10": 7.28, "one-shot HSE06": 8.02}, {"member": "monoclinic (P2₁/c), (001) with 6 layers (1.6 nm)", "r²SCAN+rVV10": 7.78, "one-shot HSE06": 8.52, "HSE06": 8.5}, {"member": "monoclinic (P2₁/c), (010) with 6 layers (1.5 nm)", "r²SCAN+rVV10": 8.27, "one-shot HSE06": 9.0, "HSE06": 9.02}, {"member": "monoclinic (P2₁/c), (011) with 8 layers (1.5 nm)", "r²SCAN+rVV10": 6.36, "one-shot HSE06": 7.1, "HSE06": 7.02}, {"member": "monoclinic (P2₁/c), (100) with 6 layers (1.5 nm)", "r²SCAN+rVV10": 7.94, "one-shot HSE06": 8.67, "HSE06": 8.68}, {"member": "monoclinic (P2₁/c), (101) with 8 layers (1.3 nm)", "r²SCAN+rVV10": 6.31, "one-shot HSE06": 7.05, "HSE06": 6.97}, {"member": "monoclinic (P2₁/c), (110) with 8 layers (1.4 nm)", "r²SCAN+rVV10": 6.19, "one-shot HSE06": 6.93, "HSE06": 6.85}, {"member": "monoclinic (P2₁/c), (111) with 5 layers (1.4 nm)", "r²SCAN+rVV10": 7.36, "one-shot HSE06": 8.1}, {"member": "non-polar orthorhombic (Pbcn), (001) with 6 layers (1.6 nm)", "r²SCAN+rVV10": 7.68, "one-shot HSE06": 8.43, "HSE06": 8.41}, {"member": "non-polar orthorhombic (Pbcn), (010) with 6 layers (1.7 nm)", "r²SCAN+rVV10": 7.83, "one-shot HSE06": 8.58, "HSE06": 8.55}, {"member": "non-polar orthorhombic (Pbcn), (011) with 8 layers (1.5 nm)", "r²SCAN+rVV10": 8.02, "one-shot HSE06": 8.76, "HSE06": 8.77}, {"member": "non-polar orthorhombic (Pbcn), (100) with 6 layers (1.5 nm)", "note": "A film that we count as having left this phase is 0.37 J/m² lower in r²SCAN+rVV10. Any faces with which it leaves its phase are passed over, so its faces needn't be those that it has at other thicknesses.", "r²SCAN+rVV10": 8.13, "one-shot HSE06": 8.87, "HSE06": 8.87}, {"member": "non-polar orthorhombic (Pbcn), (101) with 8 layers (1.4 nm)", "note": "A film that we count as having left this phase is 0.13 J/m² lower in r²SCAN+rVV10. Any faces with which it leaves its phase are passed over, so its faces needn't be those that it has at other thicknesses.", "r²SCAN+rVV10": 7.21, "one-shot HSE06": 7.95, "HSE06": 7.91}, {"member": "non-polar orthorhombic (Pbcn), (110) with 4 layers (1.5 nm)", "r²SCAN+rVV10": 7.07, "one-shot HSE06": 7.81, "HSE06": 7.76}, {"member": "non-polar orthorhombic (Pbcn), (111) with 5 layers (1.5 nm)", "note": "A film that we count as having left this phase is 0.27 J/m² lower in r²SCAN+rVV10. Any faces with which it leaves its phase are passed over, so its faces needn't be those that it has at other thicknesses.", "r²SCAN+rVV10": 7.87, "one-shot HSE06": 8.6}, {"member": "polar orthorhombic (Pca2₁), (001) with 6 layers (1.5 nm)", "note": "It has left its phase, as it was cut, and its middle fits the monoclinic (P2₁/c) crystal."}, {"member": "polar orthorhombic (Pca2₁), (010) with 6 layers (1.5 nm)", "note": "A film that we count as having left this phase is 0.44 J/m² lower in r²SCAN+rVV10. Any faces with which it leaves its phase are passed over, so its faces needn't be those that it has at other thicknesses.", "r²SCAN+rVV10": 7.85, "one-shot HSE06": 8.61, "HSE06": 8.6}, {"member": "polar orthorhombic (Pca2₁), (011) with 8 layers (1.4 nm)", "note": "A film that we count as having left this phase is 0.36 J/m² lower in r²SCAN+rVV10. Its faces have over 11 μC/cm² of uncancelled charge. Any faces with which it leaves its phase are passed over, so its faces needn't be those that it has at other thicknesses."}, {"member": "polar orthorhombic (Pca2₁), (100) with 6 layers (1.6 nm)", "note": "A film that we count as having left this phase is 0.06 J/m² lower in r²SCAN+rVV10.", "r²SCAN+rVV10": 8.04, "one-shot HSE06": 8.8, "HSE06": 8.79}, {"member": "polar orthorhombic (Pca2₁), (101) with 8 layers (1.5 nm)", "note": "A film that we count as having left this phase is 0.27 J/m² lower in r²SCAN+rVV10. Its faces have over 11 μC/cm² of uncancelled charge. Any faces with which it leaves its phase are passed over, so its faces needn't be those that it has at other thicknesses."}, {"member": "polar orthorhombic (Pca2₁), (110) with 8 layers (1.4 nm)", "r²SCAN+rVV10": 6.24, "one-shot HSE06": 6.99, "HSE06": 6.92}, {"member": "polar orthorhombic (Pca2₁), (111) with 5 layers (1.5 nm)", "note": "Its faces have over 11 μC/cm² of uncancelled charge."}, {"member": "polar orthorhombic (Pmn2₁), (010) with 6 layers (1.5 nm)", "note": "The levels' k-mesh misses the film's lowest empty level, so its electron affinity and gap aren't given.", "r²SCAN+rVV10": 8.47, "one-shot HSE06": 9.23, "HSE06": 9.25}, {"member": "polar orthorhombic (Pmn2₁), (011) with 5 layers (1.5 nm)", "note": "It has left its phase, as it was cut, and its middle fits the monoclinic (P2₁/c) crystal."}, {"member": "polar orthorhombic (Pmn2₁), (100) with 8 layers (1.4 nm)", "note": "A film that we count as having left this phase is 0.07 J/m² lower in r²SCAN+rVV10.", "r²SCAN+rVV10": 5.75, "one-shot HSE06": 6.5, "HSE06": 6.41}, {"member": "polar orthorhombic (Pmn2₁), (101) with 6 layers (1.5 nm)", "note": "It has left its phase, as it was cut."}, {"member": "polar orthorhombic (Pmn2₁), (110) with 5 layers (1.4 nm)", "r²SCAN+rVV10": 7.18, "one-shot HSE06": 7.94}, {"member": "rhombohedral (R3), (111) with 5 layers (1.5 nm)", "note": "It has left its phase, as it was cut, and its middle fits the polar orthorhombic (Pca2₁) crystal."}, {"member": "tetragonal (P4₂/nmc), (001) with 6 layers (1.6 nm)", "note": "A film that we count as having left this phase is 0.19 J/m² lower in r²SCAN+rVV10. Any faces with which it leaves its phase are passed over, so its faces needn't be those that it has at other thicknesses.", "r²SCAN+rVV10": 8.31, "one-shot HSE06": 9.02, "HSE06": 9.04}, {"member": "tetragonal (P4₂/nmc), (100) with 8 layers (1.4 nm)", "note": "It has left its phase, as it was cut."}, {"member": "tetragonal (P4₂/nmc), (101) with 5 layers (1.5 nm)", "note": "A film that we count as having left this phase is 0.09 J/m² lower in r²SCAN+rVV10.", "r²SCAN+rVV10": 7.68, "one-shot HSE06": 8.38}, {"member": "tetragonal (P4₂/nmc), (110) with 6 layers (1.5 nm)", "note": "It keeps its phase only while its symmetry is held.", "r²SCAN+rVV10": 8.3, "one-shot HSE06": 9.01, "HSE06": 9.04}, {"member": "tetragonal (P4₂/nmc), (112) with 8 layers (1.4 nm)", "note": "A film that we count as having left this phase is 0.30 J/m² lower in r²SCAN+rVV10. Any faces with which it leaves its phase are passed over, so its faces needn't be those that it has at other thicknesses.", "r²SCAN+rVV10": 6.26, "one-shot HSE06": 6.97, "HSE06": 6.91}], "agreement": {"margin": 0.05, "all methods": {"on_each_member's_sign": {"agree": 36, "disagree": 0}, "on_each_pair's_order": {"agree": 597, "disagree": 0, "too_close_to_tell": 33}}, "one-shot HSE06 against r²SCAN+rVV10": {"on_each_member's_sign": {"agree": 36, "disagree": 0}, "on_each_pair's_order": {"agree": 598, "disagree": 0, "too_close_to_tell": 32}, "mean_difference": 0.739, "mean_absolute_difference_as_percent_of_the_mean_size": 9.9, "mean_absolute_difference_in_changes_between_members_as_percent_of_their_mean_size": 2.4}, "HSE06 against r²SCAN+rVV10": {"on_each_member's_sign": {"agree": 23, "disagree": 0}, "on_each_pair's_order": {"agree": 238, "disagree": 0, "too_close_to_tell": 15}, "mean_difference": 0.715, "mean_absolute_difference_as_percent_of_the_mean_size": 9.6, "mean_absolute_difference_in_changes_between_members_as_percent_of_their_mean_size": 4.5}}}, {"quantity": "the mean surface stress, in N/m", "methods_and_checks": ["Single points, in VASP unless another code is named, on r²SCAN+rVV10 structures that the learned potential PET-MAD searched, at 0 K with static nuclei. One-shot HSE06 is HSE06's energy and levels on r²SCAN+rVV10's orbitals, without self-consistency. It hasn't been checked against measurements. A search with twice the effort, from another seed, found a lower form, by over 0.02 J/m², in 0 of 40 bare films that keep their phase. The largest gain was 0.00 J/m², or 0% of their mean surface energy. The records give the forms so found, but a film with no such start may have missed as much."], "members": [{"member": "antipolar orthorhombic (Pbca), (001) with 6 layers (1.5 nm)", "note": "A film that we count as having left this phase is 0.16 J/m² lower in r²SCAN+rVV10. Any faces with which it leaves its phase are passed over, so its faces needn't be those that it has at other thicknesses. It was cut through a plane of cations, which left at least one face grooved or stepped, with its outer plane only partly filled. Its layers here are equal groups of cations in order of their heights as cut, and one may span two planes.", "r²SCAN+rVV10": 0.08}, {"member": "antipolar orthorhombic (Pbca), (010) with 6 layers (1.6 nm)", "note": "A film that we count as having left this phase is 0.07 J/m² lower in r²SCAN+rVV10.", "r²SCAN+rVV10": -3.43}, {"member": "antipolar orthorhombic (Pbca), (011) with 8 layers (1.5 nm)", "note": "It was cut through a plane of cations, which left at least one face grooved or stepped, with its outer plane only partly filled. Its layers here are equal groups of cations in order of their heights as cut, and one may span two planes.", "r²SCAN+rVV10": 1.73}, {"member": "antipolar orthorhombic (Pbca), (100) with 6 layers (1.5 nm)", "note": "A film that we count as having left this phase is 0.37 J/m² lower in r²SCAN+rVV10. Any faces with which it leaves its phase are passed over, so its faces needn't be those that it has at other thicknesses.", "r²SCAN+rVV10": -0.75}, {"member": "antipolar orthorhombic (Pbca), (201) with 8 layers (1.4 nm)", "r²SCAN+rVV10": 3.29}, {"member": "antipolar orthorhombic (Pbca), (210) with 8 layers (1.4 nm)", "r²SCAN+rVV10": -1.05}, {"member": "antipolar orthorhombic (Pbca), (211) with 5 layers (1.5 nm)", "r²SCAN+rVV10": 4.0}, {"member": "cubic (Fm-3m), (100) with 6 layers (1.5 nm)", "note": "It keeps its phase only while its symmetry is held.", "r²SCAN+rVV10": -4.14}, {"member": "cubic (Fm-3m), (110) with 8 layers (1.4 nm)", "note": "It has left its phase, as it was cut."}, {"member": "cubic (Fm-3m), (111) with 5 layers (1.5 nm)", "note": "It keeps its phase only while its symmetry is held.", "r²SCAN+rVV10": 6.2}, {"member": "cubic P-43m (the rhombohedral R3m phase before any strain), (111) with 5 layers (1.5 nm)", "note": "It keeps its phase only while its symmetry is held. Its cut leaves two unlike faces.", "r²SCAN+rVV10": 5.98}, {"member": "monoclinic (P2₁/c), (-101) with 8 layers (1.6 nm)", "r²SCAN+rVV10": 1.65}, {"member": "monoclinic (P2₁/c), (-111) with 5 layers (1.6 nm)", "r²SCAN+rVV10": 3.19}, {"member": "monoclinic (P2₁/c), (001) with 6 layers (1.6 nm)", "r²SCAN+rVV10": 3.75}, {"member": "monoclinic (P2₁/c), (010) with 6 layers (1.5 nm)", "r²SCAN+rVV10": 3.08}, {"member": "monoclinic (P2₁/c), (011) with 8 layers (1.5 nm)", "r²SCAN+rVV10": 0.19}, {"member": "monoclinic (P2₁/c), (100) with 6 layers (1.5 nm)", "r²SCAN+rVV10": 0.23}, {"member": "monoclinic (P2₁/c), (101) with 8 layers (1.3 nm)", "r²SCAN+rVV10": 0.62}, {"member": "monoclinic (P2₁/c), (110) with 8 layers (1.4 nm)", "r²SCAN+rVV10": -0.38}, {"member": "monoclinic (P2₁/c), (111) with 5 layers (1.4 nm)", "r²SCAN+rVV10": 3.48}, {"member": "non-polar orthorhombic (Pbcn), (001) with 6 layers (1.6 nm)", "r²SCAN+rVV10": -0.01}, {"member": "non-polar orthorhombic (Pbcn), (010) with 6 layers (1.7 nm)", "r²SCAN+rVV10": 2.26}, {"member": "non-polar orthorhombic (Pbcn), (011) with 8 layers (1.5 nm)", "r²SCAN+rVV10": -1.8}, {"member": "non-polar orthorhombic (Pbcn), (100) with 6 layers (1.5 nm)", "note": "A film that we count as having left this phase is 0.37 J/m² lower in r²SCAN+rVV10. Any faces with which it leaves its phase are passed over, so its faces needn't be those that it has at other thicknesses.", "r²SCAN+rVV10": -2.36}, {"member": "non-polar orthorhombic (Pbcn), (101) with 8 layers (1.4 nm)", "note": "A film that we count as having left this phase is 0.13 J/m² lower in r²SCAN+rVV10. Any faces with which it leaves its phase are passed over, so its faces needn't be those that it has at other thicknesses.", "r²SCAN+rVV10": 4.57}, {"member": "non-polar orthorhombic (Pbcn), (110) with 4 layers (1.5 nm)", "r²SCAN+rVV10": -1.81}, {"member": "non-polar orthorhombic (Pbcn), (111) with 5 layers (1.5 nm)", "note": "A film that we count as having left this phase is 0.27 J/m² lower in r²SCAN+rVV10. Any faces with which it leaves its phase are passed over, so its faces needn't be those that it has at other thicknesses.", "r²SCAN+rVV10": 1.66}, {"member": "polar orthorhombic (Pca2₁), (001) with 6 layers (1.5 nm)", "note": "It has left its phase, as it was cut, and its middle fits the monoclinic (P2₁/c) crystal."}, {"member": "polar orthorhombic (Pca2₁), (010) with 6 layers (1.5 nm)", "note": "A film that we count as having left this phase is 0.44 J/m² lower in r²SCAN+rVV10. Any faces with which it leaves its phase are passed over, so its faces needn't be those that it has at other thicknesses.", "r²SCAN+rVV10": -0.54}, {"member": "polar orthorhombic (Pca2₁), (011) with 8 layers (1.4 nm)", "note": "A film that we count as having left this phase is 0.36 J/m² lower in r²SCAN+rVV10. Its faces have over 11 μC/cm² of uncancelled charge. Any faces with which it leaves its phase are passed over, so its faces needn't be those that it has at other thicknesses."}, {"member": "polar orthorhombic (Pca2₁), (100) with 6 layers (1.6 nm)", "note": "A film that we count as having left this phase is 0.06 J/m² lower in r²SCAN+rVV10.", "r²SCAN+rVV10": 1.2}, {"member": "polar orthorhombic (Pca2₁), (101) with 8 layers (1.5 nm)", "note": "A film that we count as having left this phase is 0.27 J/m² lower in r²SCAN+rVV10. Its faces have over 11 μC/cm² of uncancelled charge. Any faces with which it leaves its phase are passed over, so its faces needn't be those that it has at other thicknesses."}, {"member": "polar orthorhombic (Pca2₁), (110) with 8 layers (1.4 nm)", "r²SCAN+rVV10": -0.97}, {"member": "polar orthorhombic (Pca2₁), (111) with 5 layers (1.5 nm)", "note": "Its faces have over 11 μC/cm² of uncancelled charge."}, {"member": "polar orthorhombic (Pmn2₁), (010) with 6 layers (1.5 nm)", "note": "The levels' k-mesh misses the film's lowest empty level, so its electron affinity and gap aren't given.", "r²SCAN+rVV10": 2.59}, {"member": "polar orthorhombic (Pmn2₁), (011) with 5 layers (1.5 nm)", "note": "It has left its phase, as it was cut, and its middle fits the monoclinic (P2₁/c) crystal."}, {"member": "polar orthorhombic (Pmn2₁), (100) with 8 layers (1.4 nm)", "note": "A film that we count as having left this phase is 0.07 J/m² lower in r²SCAN+rVV10.", "r²SCAN+rVV10": 1.62}, {"member": "polar orthorhombic (Pmn2₁), (101) with 6 layers (1.5 nm)", "note": "It has left its phase, as it was cut."}, {"member": "polar orthorhombic (Pmn2₁), (110) with 5 layers (1.4 nm)", "r²SCAN+rVV10": 4.77}, {"member": "rhombohedral (R3), (111) with 5 layers (1.5 nm)", "note": "It has left its phase, as it was cut, and its middle fits the polar orthorhombic (Pca2₁) crystal."}, {"member": "tetragonal (P4₂/nmc), (001) with 6 layers (1.6 nm)", "note": "A film that we count as having left this phase is 0.19 J/m² lower in r²SCAN+rVV10. Any faces with which it leaves its phase are passed over, so its faces needn't be those that it has at other thicknesses.", "r²SCAN+rVV10": 1.98}, {"member": "tetragonal (P4₂/nmc), (100) with 8 layers (1.4 nm)", "note": "It has left its phase, as it was cut."}, {"member": "tetragonal (P4₂/nmc), (101) with 5 layers (1.5 nm)", "note": "A film that we count as having left this phase is 0.09 J/m² lower in r²SCAN+rVV10.", "r²SCAN+rVV10": 5.72}, {"member": "tetragonal (P4₂/nmc), (110) with 6 layers (1.5 nm)", "note": "It keeps its phase only while its symmetry is held.", "r²SCAN+rVV10": 5.54}, {"member": "tetragonal (P4₂/nmc), (112) with 8 layers (1.4 nm)", "note": "A film that we count as having left this phase is 0.30 J/m² lower in r²SCAN+rVV10. Any faces with which it leaves its phase are passed over, so its faces needn't be those that it has at other thicknesses.", "r²SCAN+rVV10": 0.37}]}, {"quantity": "the vacuum's level beside the polarisation's negative face, over that beside its positive one, in eV", "methods_and_checks": ["Single points, in VASP unless another code is named, on r²SCAN+rVV10 structures that the learned potential PET-MAD searched, at 0 K with static nuclei. One-shot HSE06 is HSE06's energy and levels on r²SCAN+rVV10's orbitals, without self-consistency. It hasn't been checked against measurements. A search with twice the effort, from another seed, found a lower form, by over 0.02 J/m², in 0 of 40 bare films that keep their phase. The largest gain was 0.00 J/m², or 0% of their mean surface energy. The records give the forms so found, but a film with no such start may have missed as much."], "members": [{"member": "polar orthorhombic (Pca2₁), (001) with 6 layers (1.5 nm)", "note": "It has left its phase, as it was cut, and its middle fits the monoclinic (P2₁/c) crystal.", "r²SCAN+rVV10": 0.0, "r²SCAN": 0.0, "PBEsol": 0.0, "LDA": 0.0}, {"member": "polar orthorhombic (Pca2₁), (011) with 8 layers (1.4 nm)", "note": "A film that we count as having left this phase is 0.36 J/m² lower in r²SCAN+rVV10. Its faces have over 11 μC/cm² of uncancelled charge. Any faces with which it leaves its phase are passed over, so its faces needn't be those that it has at other thicknesses.", "r²SCAN+rVV10": 2.06, "r²SCAN": 2.06, "PBEsol": 1.88, "LDA": 1.86}, {"member": "polar orthorhombic (Pca2₁), (101) with 8 layers (1.5 nm)", "note": "A film that we count as having left this phase is 0.27 J/m² lower in r²SCAN+rVV10. Its faces have over 11 μC/cm² of uncancelled charge. Any faces with which it leaves its phase are passed over, so its faces needn't be those that it has at other thicknesses.", "r²SCAN+rVV10": 2.63, "r²SCAN": 2.64, "PBEsol": 2.41, "LDA": 2.4}, {"member": "polar orthorhombic (Pca2₁), (111) with 5 layers (1.5 nm)", "note": "Its faces have over 11 μC/cm² of uncancelled charge.", "r²SCAN+rVV10": 2.23, "r²SCAN": 2.24, "PBEsol": 2.02, "LDA": 2.02}, {"member": "polar orthorhombic (Pmn2₁), (011) with 5 layers (1.5 nm)", "note": "It has left its phase, as it was cut, and its middle fits the monoclinic (P2₁/c) crystal.", "r²SCAN+rVV10": 0.0, "r²SCAN": 0.0, "PBEsol": 0.0, "LDA": 0.0}, {"member": "polar orthorhombic (Pmn2₁), (101) with 6 layers (1.5 nm)", "note": "It has left its phase, as it was cut.", "r²SCAN+rVV10": 0.0, "r²SCAN": 0.0, "PBEsol": 0.0, "LDA": 0.0}, {"member": "rhombohedral (R3), (111) with 5 layers (1.5 nm)", "note": "It has left its phase, as it was cut, and its middle fits the polar orthorhombic (Pca2₁) crystal.", "r²SCAN+rVV10": 2.26, "r²SCAN": 2.27, "PBEsol": 2.05, "LDA": 2.05}], "agreement": {"margin": 0.05, "all methods": {"on_each_member's_sign": {"agree": 4, "disagree": 0, "too_close_to_tell": 3}, "on_each_pair's_order": {"agree": 17, "disagree": 0, "too_close_to_tell": 4}}, "r²SCAN against r²SCAN+rVV10": {"on_each_member's_sign": {"agree": 4, "disagree": 0, "too_close_to_tell": 3}, "on_each_pair's_order": {"agree": 17, "disagree": 0, "too_close_to_tell": 4}, "mean_difference": 0.00429, "mean_absolute_difference_as_percent_of_the_mean_size": 0.3, "mean_absolute_difference_in_changes_between_members_as_percent_of_their_mean_size": 0.4}, "PBEsol against r²SCAN+rVV10": {"on_each_member's_sign": {"agree": 4, "disagree": 0, "too_close_to_tell": 3}, "on_each_pair's_order": {"agree": 17, "disagree": 0, "too_close_to_tell": 4}, "mean_difference": -0.117, "mean_absolute_difference_as_percent_of_the_mean_size": 8.9, "mean_absolute_difference_in_changes_between_members_as_percent_of_their_mean_size": 8.8}, "LDA against r²SCAN+rVV10": {"on_each_member's_sign": {"agree": 4, "disagree": 0, "too_close_to_tell": 3}, "on_each_pair's_order": {"agree": 17, "disagree": 0, "too_close_to_tell": 4}, "mean_difference": -0.121, "mean_absolute_difference_as_percent_of_the_mean_size": 9.3, "mean_absolute_difference_in_changes_between_members_as_percent_of_their_mean_size": 9.0}}}, {"quantity": "the polar shift in the film's middle, as a percentage of the crystal's", "methods_and_checks": ["Single points, in VASP unless another code is named, on r²SCAN+rVV10 structures that the learned potential PET-MAD searched, at 0 K with static nuclei. One-shot HSE06 is HSE06's energy and levels on r²SCAN+rVV10's orbitals, without self-consistency. It hasn't been checked against measurements. A search with twice the effort, from another seed, found a lower form, by over 0.02 J/m², in 0 of 40 bare films that keep their phase. The largest gain was 0.00 J/m², or 0% of their mean surface energy. The records give the forms so found, but a film with no such start may have missed as much."], "members": [{"member": "polar orthorhombic (Pca2₁), (001) with 6 layers (1.5 nm)", "note": "It has left its phase, as it was cut, and its middle fits the monoclinic (P2₁/c) crystal."}, {"member": "polar orthorhombic (Pca2₁), (010) with 6 layers (1.5 nm)", "note": "A film that we count as having left this phase is 0.44 J/m² lower in r²SCAN+rVV10. Any faces with which it leaves its phase are passed over, so its faces needn't be those that it has at other thicknesses.", "r²SCAN+rVV10": 103.0}, {"member": "polar orthorhombic (Pca2₁), (011) with 8 layers (1.4 nm)", "note": "A film that we count as having left this phase is 0.36 J/m² lower in r²SCAN+rVV10. Its faces have over 11 μC/cm² of uncancelled charge. Any faces with which it leaves its phase are passed over, so its faces needn't be those that it has at other thicknesses.", "r²SCAN+rVV10": 38.0}, {"member": "polar orthorhombic (Pca2₁), (100) with 6 layers (1.6 nm)", "note": "A film that we count as having left this phase is 0.06 J/m² lower in r²SCAN+rVV10.", "r²SCAN+rVV10": 87.0}, {"member": "polar orthorhombic (Pca2₁), (101) with 8 layers (1.5 nm)", "note": "A film that we count as having left this phase is 0.27 J/m² lower in r²SCAN+rVV10. Its faces have over 11 μC/cm² of uncancelled charge. Any faces with which it leaves its phase are passed over, so its faces needn't be those that it has at other thicknesses.", "r²SCAN+rVV10": 54.0}, {"member": "polar orthorhombic (Pca2₁), (110) with 8 layers (1.4 nm)", "r²SCAN+rVV10": 98.0}, {"member": "polar orthorhombic (Pca2₁), (111) with 5 layers (1.5 nm)", "note": "Its faces have over 11 μC/cm² of uncancelled charge.", "r²SCAN+rVV10": 75.0}, {"member": "polar orthorhombic (Pmn2₁), (010) with 6 layers (1.5 nm)", "note": "The levels' k-mesh misses the film's lowest empty level, so its electron affinity and gap aren't given.", "r²SCAN+rVV10": 95.0}, {"member": "polar orthorhombic (Pmn2₁), (011) with 5 layers (1.5 nm)", "note": "It has left its phase, as it was cut, and its middle fits the monoclinic (P2₁/c) crystal."}, {"member": "polar orthorhombic (Pmn2₁), (100) with 8 layers (1.4 nm)", "note": "A film that we count as having left this phase is 0.07 J/m² lower in r²SCAN+rVV10.", "r²SCAN+rVV10": 103.0}, {"member": "polar orthorhombic (Pmn2₁), (101) with 6 layers (1.5 nm)", "note": "It has left its phase, as it was cut."}, {"member": "polar orthorhombic (Pmn2₁), (110) with 5 layers (1.4 nm)", "r²SCAN+rVV10": 101.0}, {"member": "rhombohedral (R3), (111) with 5 layers (1.5 nm)", "note": "It has left its phase, as it was cut, and its middle fits the polar orthorhombic (Pca2₁) crystal."}]}]}